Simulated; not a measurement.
{"formula": "SrTiGe2O7", "space_group": "C2", "property": "dielectric response", "method": {"name": "r²SCAN perturbation theory, at 0 K", "program": "dft", "known_error": "In our tests against measurements, in r²SCAN, electronic permittivities under 5, in transition metals' compounds, were typically 10% off (4 crystals), and static ones under 20 were 4% off (85, mostly measured at room temperature)."}, "notes": ["The indices and the reflectance, at normal incidence, hold well below the gap and above the vibrations, and the polarisability is by Clausius and Mossotti's relation. A single permittivity is a mean over directions, and the single index and the reflectance follow from the mean electronic permittivity. The principal indices are listed lowest first, and the birefringence is their spread.", "Tensors have x along a and y in the plane of a and b, and a Born tensor is that of the atom at its site's listed position, with a row for each direction of the field. An element's sites are numbered in the structure's order.", "The listed frequencies are harmonic, at Γ and transverse, with each degenerate set given once. Stability away from Γ wasn't calculated.", "The static permittivity is for a cell that keeps its shape, so it leaves out any part from a piezoelectric strain.", "The remaining notes are on the crystal's structure and ground state.", "In a wide-gap oxide of Ti, V, Nb, Ta, Mo or W, the gap in r²SCAN is typically 0 to 15% below the measured edge of absorption, by our tests."], "values": {"static_permittivity": 16.7, "electronic_permittivity": 3.94, "ionic_permittivity": 12.8, "refractive_index": 1.98, "principal_refractive_indices": [1.966, 1.97, 2.015], "birefringence": 0.049, "reflectance_below_the_gap": 0.109, "electronic_polarisability_Å3_per_formula_unit": 16.6, "static_permittivity_tensor": [[19.3, 0, -0.7], [0, 12.7, 0], [-0.7, 0, 18.1]], "electronic_permittivity_tensor": [[4.0, 0, 0.08], [0, 3.86, 0], [0.08, 0, 3.94]], "born_charges_e": [{"site": "Sr", "mean": 2.53, "tensor": [[2.81, 0, 0.3], [0, 2.59, 0], [0.2, 0, 2.18]]}, {"site": "Ti", "mean": 5.57, "tensor": [[5.92, 0, 0.04], [0, 5.27, 0], [0.3, 0, 5.51]]}, {"site": "Ge", "mean": 3.88, "tensor": [[3.93, -0.73, 0.02], [-0.58, 3.67, -0.53], [-0.07, -0.16, 4.04]]}, {"site": "O1", "mean": -2.08, "tensor": [[-3.11, 0, 0.37], [0, -1.51, 0], [0.58, 0, -1.63]]}, {"site": "O2", "mean": -2.18, "tensor": [[-1.72, -0.32, -0.74], [-0.29, -2.17, -0.42], [-0.82, -0.5, -2.65]]}, {"site": "O3", "mean": -2.36, "tensor": [[-1.91, 0.94, -0.61], [0.97, -2.95, 1.37], [-0.68, 1.21, -2.21]]}, {"site": "O4", "mean": -2.35, "tensor": [[-3.11, -0.55, 0.98], [-0.52, -1.72, 0.65], [1.03, 0.65, -2.22]]}], "infrared_active_frequencies_cm-1": [76, 115, 135, 159, 169, 183, 211, 217, 246, 262, 274, 289, 318, 328, 344, 345, 389, 394, 396, 420, 468, 515, 535, 696, 698, 712, 765, 796, 848, 873], "permittivity_that_each_adds": [2.39, 0.31, 0.15, 0.63, 0.01, 0.19, 0.34, 1.63, 0.32, 1.8, 0.95, 1.13, 0.06, 0.44, 0.01, 0.0, 0.25, 0.0, 0.07, 0.03, 0.29, 0.5, 0.0, 0.39, 0.48, 0.16, 0.24, 0.0, 0.0, 0.0], "other_optical_frequencies_cm-1": [], "highest_polar_longitudinal_frequency_cm-1": 894}, "structure": {"cell": {"a": 7.033, "b": 8.495, "c": 4.776, "beta": 98.83}, "sites": [["Sr", "2a", 0, 0, 0], ["Ti", "2a", 0, 0.5842, 0], ["Ge", "4c", 0.2214, 0.2637, 0.4328], ["O", "2b", 0, 0.1758, 0.5], ["O", "4c", 0.1222, 0.7705, 0.2539], ["O", "4c", 0.166, 0.4348, 0.2293], ["O", "4c", 0.2027, 0.6168, 0.7837]], "relaxed_in": "r²SCAN", "starting_structure": "a calculated one from the Alexandria database"}, "ground_state": {"method": "r²SCAN", "program": "dft", "energy_above_hull_meV_per_atom": 56, "magnetic_order": "none"}, "notes_on_the_results": {"notes": ["Of the 12.8 that the ions add to the mean permittivity, 2.39 comes from the vibration at 76 cm⁻¹ (kinetic energy 60% Sr and 27% O), 1.80 from that at 262 cm⁻¹ (71% O and 24% Ge) and 1.63 from that at 217 cm⁻¹ (48% O, 33% Ti and 15% Ge). The polar vibrations' mean frequency, weighted by what each adds and taken over inverse squares, is 148 cm⁻¹.", "The lowest optical vibration's kinetic energy is 60% Sr and 27% O, and the highest one's 97% O."]}, "run_times": {"this_property": ["r²SCAN DFPT Γ-point phonons, permittivity and Born charges with their ground state (11 atoms, 75 k-points, further k-points of its own for the field's response): 17 s on 16 vCPUs (AMD EPYC)."]}}